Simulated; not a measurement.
{"formula": "PtP2", "space_group": "Pa-3", "property": "effective masses", "method": {"name": "r²SCAN without spin–orbit coupling or phonons, as the bare bands' conductivity masses, averaged over each edge's carriers at 300 K", "program": "The DFT code and BoltzTraP2 26.3.1", "known_error": "In our tests against HSE06 with spin–orbit coupling, r²SCAN's mean masses were 8% off for the electrons of 12 semiconductors and 13% off for the holes of nine, which were mostly too light."}, "notes": ["The distance to the next band is the least at one k-point, among the states within 0.1 eV of the edge.", "Coordinates of k are in the reciprocal axes of the conventional cell.", "The remaining notes are on the crystal's structure and ground state.", "The gap in r²SCAN is typically 20 to 30% too narrow, by our tests."], "caution": "The crystal's structure or ground state is in some doubt; see the notes after the results.", "structure": {"cell": {"a": 5.725}, "sites": [["Pt", "4a", 0, 0, 0], ["P", "8c", 0.3901, 0.3901, 0.3901]], "relaxed_in": "r²SCAN", "starting_structure": "a measured one from the Crystallography Open Database"}, "values": {"electron_mass_mₑ": 0.47, "electron_density_of_states_mass_mₑ": 1.4, "effective_density_of_conduction_states_at_300_K_per_cm3": 4.3e+19, "conduction_bottom_at": "R", "distance_to_the_next_conduction_band_eV": 0.0, "hole_mass_mₑ": 0.24, "hole_density_of_states_mass_mₑ": 1.4, "effective_density_of_valence_states_at_300_K_per_cm3": 4.1e+19, "valence_top_at": "near k = (0.39, 0, 0.38)", "distance_to_the_next_valence_band_eV": 0.51}, "ground_state": {"method": "r²SCAN", "program": "dft", "energy_above_hull_meV_per_atom": 0, "magnetic_order": "none"}, "notes_on_the_results": {"notes": ["Four bands meet at the conduction bottom.", "The remaining notes are on the crystal's structure and ground state.", "Learned potentials relaxed some other structures of this formula and put them higher, and DFT didn't calculate them, so one may still be lower."]}, "run_times": {"this_property": ["r²SCAN single point with band energies (12 atoms, 54 k-points, bands at 22 k-points): 5 s on 4 vCPUs (AMD EPYC).", "r²SCAN single point with band energies, 5 runs (12 atoms, 54 k-points): from 5 s (bands at 139 k-points) to 10 s (bands at 320 k-points) on 16 vCPUs (AMD EPYC), summing to 42 s.", "BoltzTraP2, band interpolation and Boltzmann transport (12 atoms, 6 bands, 612 irreducible k-points): 15 s on 4 vCPUs (Intel Xeon).", "Together these used 13 vCPU-minutes."]}}